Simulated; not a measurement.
{"formula": "ZnBe2F6", "space_group": "C2/c", "property": "effective masses", "method": {"name": "r²SCAN without spin–orbit coupling or phonons, as the bare bands' conductivity masses, averaged over each edge's carriers at 300 K", "program": "The DFT code and BoltzTraP2 26.3.1", "known_error": "We have no test on bands as narrow as its holes', whose masses depend strongly on the functional, and whose real carriers often hop as small polarons, while in our tests the electrons' masses of 12 semiconductors were 8% off HSE06's."}, "notes": ["A carrier's mass is the harmonic mean over directions.", "The distance to the next band is the least at one k-point, among the states within 0.1 eV of the edge.", "Coordinates of k are in the reciprocal axes of the conventional cell.", "The remaining notes are on the crystal's structure and ground state.", "The gap of a halide in r²SCAN is typically 25 to 35% too narrow, by our tests."], "values": {"electron_mass_mₑ": 0.7, "electron_masses_by_direction_mₑ": {"at 20° from [10−1]": 0.67, "at 14° from [101]": 0.72, "along b": 0.73}, "electron_density_of_states_mass_mₑ": 0.7, "effective_density_of_conduction_states_at_300_K_per_cm3": 1.5e+19, "conduction_bottom_at": "Γ", "distance_to_the_next_conduction_band_eV": 2.77, "hole_mass_mₑ": 6.2, "hole_masses_by_direction_mₑ": {"at 2° from a": 3.7, "along b": 5.4, "at 2° from the normal to the ab plane": 32}, "hole_density_of_states_mass_mₑ": 11, "effective_density_of_valence_states_at_300_K_per_cm3": 9.2e+20, "valence_top_at": "near k = (0.98, 0, −0.24)", "distance_to_the_next_valence_band_eV": 0.0}, "structure": {"cell": {"a": 9.472, "b": 8.679, "c": 5.133, "beta": 109.08}, "sites": [["Zn", "4e", 0, 0.1119, 0.25], ["Be", "8f", 0.1998, 0.4175, 0.2347], ["F", "8f", 0.1228, 0.0712, 0.6534], ["F", "8f", 0.1452, 0.4924, 0.4598], ["F", "8f", 0.1486, 0.2501, 0.1933]], "relaxed_in": "r²SCAN", "starting_structure": "a calculated one from the Alexandria database"}, "ground_state": {"method": "r²SCAN", "program": "dft", "energy_above_hull_meV_per_atom": 18, "magnetic_order": "none"}, "run_times": {"this_property": ["r²SCAN single point with band energies, 5 runs (18 atoms, 48 k-points): from 8 s (bands at 84 k-points) to 15 s (bands at 320 k-points) on 16 vCPUs (Intel Xeon), summing to 57 s.", "r²SCAN single point with band energies (18 atoms, 48 k-points, bands at 1 k-point): 15 s on 4 vCPUs (Intel Xeon).", "BoltzTraP2, band interpolation and Boltzmann transport (18 atoms, 5 bands, 488 irreducible k-points): 7 s on 4 vCPUs (AMD EPYC).", "Together these used 17 vCPU-minutes."]}}